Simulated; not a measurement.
{"series": "AlBrCl* → AlBr* + Cl*, on the clean faces of conductors", "what_changes": "the face", "about": "These values are gathered from the members' own records, and the series may have further members that aren't given here. A pair of members is compared in the methods that have both. The methods disagree on it if two put it in opposite orders, each by more than any stated margin, and it's otherwise too close to tell if one is within that margin. Signs are counted likewise. A percentage is null where the mean size is within the margin. Agreement between methods doesn't show that they're right.", "quantities": [{"quantity": "the reaction's energy, in eV", "methods_and_checks": ["Plane-wave PAW DFT. rev-vdW-DF2 made the structures and vibrations, from starts that learned potentials proposed, and r²SCAN+rVV10, optB88-vdW and RPBE are single points on those structures. optB88-vdW is close kin to rev-vdW-DF2, so their agreement shows little, and RPBE has no dispersion, so it binds large fragments too weakly. A star marks what is adsorbed. Each fragment is alone in its cell on a clean face, where a film that grows is crowded and rough. Energies are electronic, with no zero-point energy unless they say so. Against 9 binding energies of H, O and small molecules on Ru, Rh and Ir, derived from measurements, the mean absolute error was 0.33 eV (29% of the mean size) in rev-vdW-DF2, 0.49 (43%) in r²SCAN+rVV10, 0.33 (29%) in optB88-vdW and 0.29 (25%) in RPBE. In rev-vdW-DF2, all of them were too strong. RPBE's error is mostly that of NH₃ and two alkanes, which it binds too weakly or not at all. In rev-vdW-DF2, 7 differences between them of over 0.2 eV (0.61 on average) were 25% off, and 100% had the right sign. So rev-vdW-DF2 missed our pass mark (0.2 eV and 25%, with differences under 50% off and 85% right in sign). Trends between faces are barely tested. No measured case had a halogen, a precursor or a large ligand, or was on Mo or a compound. In all 26 whole reactions that were checked against tabulated enthalpies (of metal halides, carbonyls and RuO₄), all four methods put the way from the gaseous precursor to the film too far uphill, by a mean 1.6 to 1.9 eV a molecule (47% to 57% of the mean size). Their spread doesn't show this error, and how it's shared among the steps is unknown."], "members": [{"member": "Al₃Sc(111)", "rev-vdW-DF2": -0.07, "r²SCAN+rVV10": -0.14, "optB88-vdW": -0.05, "RPBE": -0.09}, {"member": "Al₃Ta(110)", "note": "AlBr* moves an atom of the slab by 0.83 Å, so it doesn't simply lie on the face as that was cut.", "rev-vdW-DF2": 0.49, "r²SCAN+rVV10": 0.65, "optB88-vdW": 0.47, "RPBE": 0.5}, {"member": "Al₃Ti(110)", "rev-vdW-DF2": 0.37, "r²SCAN+rVV10": 0.37, "optB88-vdW": 0.36, "RPBE": 0.28}, {"member": "D0₂₃-ZrAl₃(110)", "rev-vdW-DF2": 0.11, "r²SCAN+rVV10": 0.04, "optB88-vdW": 0.12, "RPBE": 0.03}, {"member": "γ-TiAl(110)", "rev-vdW-DF2": 0.26, "r²SCAN+rVV10": 0.29, "optB88-vdW": 0.25, "RPBE": 0.22}], "agreement": {"margin": 0.05, "all methods but RPBE": {"on_each_member's_sign": {"agree": 3, "disagree": 0, "too_close_to_tell": 2}, "on_each_pair's_order": {"agree": 10, "disagree": 0}}, "all methods": {"on_each_member's_sign": {"agree": 3, "disagree": 0, "too_close_to_tell": 2}, "on_each_pair's_order": {"agree": 10, "disagree": 0}}, "r²SCAN+rVV10 against rev-vdW-DF2": {"on_each_member's_sign": {"agree": 4, "disagree": 0, "too_close_to_tell": 1}, "on_each_pair's_order": {"agree": 10, "disagree": 0}, "mean_difference": 0.01, "mean_absolute_difference_as_percent_of_the_mean_size": 25.4, "mean_absolute_difference_in_changes_between_members_as_percent_of_their_mean_size": 40.6}, "optB88-vdW against rev-vdW-DF2": {"on_each_member's_sign": {"agree": 4, "disagree": 0, "too_close_to_tell": 1}, "on_each_pair's_order": {"agree": 10, "disagree": 0}, "mean_difference": -0.002, "mean_absolute_difference_as_percent_of_the_mean_size": 5.4, "mean_absolute_difference_in_changes_between_members_as_percent_of_their_mean_size": 7.2}, "RPBE against rev-vdW-DF2": {"on_each_member's_sign": {"agree": 4, "disagree": 0, "too_close_to_tell": 1}, "on_each_pair's_order": {"agree": 10, "disagree": 0}, "mean_difference": -0.044, "mean_absolute_difference_as_percent_of_the_mean_size": 18.5, "mean_absolute_difference_in_changes_between_members_as_percent_of_their_mean_size": 18.8}}}, {"quantity": "the barrier, as the rise from the reactants to the highest of them, the top and the products, in eV", "methods_and_checks": ["Plane-wave PAW DFT. rev-vdW-DF2 made the structures and vibrations, from starts that learned potentials proposed, and r²SCAN+rVV10, optB88-vdW and RPBE are single points on those structures. optB88-vdW is close kin to rev-vdW-DF2, so their agreement shows little, and RPBE has no dispersion, so it binds large fragments too weakly. A star marks what is adsorbed. Each fragment is alone in its cell on a clean face, where a film that grows is crowded and rough. Energies are electronic, with no zero-point energy unless they say so. Against 15 barriers of small molecules on Ru, Rh, Ir and NiAl, derived from measurements (three are those of functionals that match molecular beams, one of them RPBE), the mean absolute error was 0.41 eV (46% of the mean size) in rev-vdW-DF2, 0.50 (55%) in r²SCAN+rVV10, 0.35 (39%) in optB88-vdW and 0.16 (18%) in RPBE. On average rev-vdW-DF2 put the 7 from the gas 0.56 eV (77%) too low, the 5 splittings on the surface 0.29 eV (31%) too low and the 3 recombinations 0.28 eV (22%) too high. In rev-vdW-DF2, 29 differences between them of over 0.2 eV (0.87 on average) were 58% off, and 86% had the right sign. So rev-vdW-DF2 missed our pass mark (0.2 eV and 25%, with differences under 50% off and 85% right in sign). RPBE met it. Trends between faces are barely tested. No measured case had a halogen, a precursor or a large ligand, or was on Mo or a silicide. In all 26 whole reactions that were checked against tabulated enthalpies (of metal halides, carbonyls and RuO₄), all four methods put the way from the gaseous precursor to the film too far uphill, by a mean 1.6 to 1.9 eV a molecule (47% to 57% of the mean size). Their spread doesn't show this error, and how it's shared among the steps is unknown."], "members": [{"member": "Al₃Sc(111)", "rev-vdW-DF2": 0.2, "r²SCAN+rVV10": 0.21, "optB88-vdW": 0.2, "RPBE": 0.16}, {"member": "Al₃Ta(110)", "note": "AlBr* moves an atom of the slab by 0.83 Å, so it doesn't simply lie on the face as that was cut.", "rev-vdW-DF2": 0.51, "r²SCAN+rVV10": 0.65, "optB88-vdW": 0.5, "RPBE": 0.5}, {"member": "Al₃Ti(110)", "rev-vdW-DF2": 0.39, "r²SCAN+rVV10": 0.42, "optB88-vdW": 0.38, "RPBE": 0.35}, {"member": "D0₂₃-ZrAl₃(110)", "rev-vdW-DF2": 0.29, "r²SCAN+rVV10": 0.32, "optB88-vdW": 0.28, "RPBE": 0.26}, {"member": "γ-TiAl(110)", "rev-vdW-DF2": 0.34, "r²SCAN+rVV10": 0.38, "optB88-vdW": 0.32, "RPBE": 0.32}], "agreement": {"margin": 0.05, "all methods but RPBE": {"on_each_member's_sign": {"agree": 5, "disagree": 0}, "on_each_pair's_order": {"agree": 8, "disagree": 0, "too_close_to_tell": 2}}, "all methods": {"on_each_member's_sign": {"agree": 5, "disagree": 0}, "on_each_pair's_order": {"agree": 8, "disagree": 0, "too_close_to_tell": 2}}, "r²SCAN+rVV10 against rev-vdW-DF2": {"on_each_member's_sign": {"agree": 5, "disagree": 0}, "on_each_pair's_order": {"agree": 8, "disagree": 0, "too_close_to_tell": 2}, "mean_difference": 0.05, "mean_absolute_difference_as_percent_of_the_mean_size": 14.5, "mean_absolute_difference_in_changes_between_members_as_percent_of_their_mean_size": 37.5}, "optB88-vdW against rev-vdW-DF2": {"on_each_member's_sign": {"agree": 5, "disagree": 0}, "on_each_pair's_order": {"agree": 8, "disagree": 0, "too_close_to_tell": 2}, "mean_difference": -0.01, "mean_absolute_difference_as_percent_of_the_mean_size": 2.9, "mean_absolute_difference_in_changes_between_members_as_percent_of_their_mean_size": 5.6}, "RPBE against rev-vdW-DF2": {"on_each_member's_sign": {"agree": 5, "disagree": 0}, "on_each_pair's_order": {"agree": 8, "disagree": 0, "too_close_to_tell": 2}, "mean_difference": -0.028, "mean_absolute_difference_as_percent_of_the_mean_size": 8.1, "mean_absolute_difference_in_changes_between_members_as_percent_of_their_mean_size": 11.1}}}]}